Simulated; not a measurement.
{"formula": "Na3Sb", "space_group": "P6_3/mmc", "property": "large polarons", "method": {"name": "r²SCAN+rVV10, by Fröhlich's model and Feynman's solution of it, from the band masses, the Born charges and the vibrations at Γ, with the response to a field in r²SCAN", "program": "dft", "known_error": "In our tests on six simple semiconductors and halides, the electrons' coupling lay within 20% of the value that follows from measurements in five (listed by Devreese, arXiv:cond-mat/0004497) and was half of it in CuCl (whose measured phonon we took from memory), and holes, edges of d or f bands and compounds of Pb, Bi or Po weren't tested."}, "notes": ["Spin–orbit coupling is left out. Where an edge is made of the levels of Sb, other than s levels, it can change that carrier's mass severalfold, and the other values change with the mass.", "Masses are in electron masses, at the polar phonons' energy from each band edge, and α is the Fröhlich coupling. The model leaves out short-range forces, which can trap a carrier whatever its α.", "The remaining notes are on the crystal's structure and ground state.", "Without spin–orbit coupling, a narrow gap in r²SCAN+rVV10 of a compound of Sb, Te, Hg or Tl can be too wide as well as too narrow.", "With spin–orbit coupling a gap in r²SCAN+rVV10 is usually too narrow, so it needn't be nearer the real one than the gap without."], "caution": "Some of these results are doubtful; see the notes after them.", "values": {"electron_frohlich_coupling": 0.552, "electron_polaron_binding_meV": 11, "electron_polaron_mass_m_e": 0.13, "hole_frohlich_coupling": 1.8, "hole_polaron_binding_meV": 35, "hole_polaron_mass_m_e": 2.6, "mean_longitudinal_polar_phonon_meV": 19}, "structure": {"cell": {"a": 5.305, "c": 9.436}, "sites": [["Na", "2b", 0, 0, 0.25], ["Na", "4f", "1/3", "2/3", 0.5832], ["Sb", "2c", "1/3", "2/3", 0.25]], "relaxed_in": "r²SCAN+rVV10", "starting_structure": "a measured one from the Crystallography Open Database"}, "ground_state": {"method": "r²SCAN+rVV10", "program": "dft", "energy_above_hull_meV_per_atom": 0, "magnetic_order": "none"}, "notes_on_the_results": {"notes": ["ε∞ is 7.10 and ε₀ is 12.3, and 1/ε∞ − 1/ε₀, as a mean over directions, is 0.0597. The longitudinal polar modes that screen most lie between 15 and 26 meV.", "Electrons, at Γ: the conductivity mass is 0.12, and α uses ⟨√m⟩² = 0.12. Summed over the polar modes, α is 0.55, and with a mean phonon of 19 meV the length √(ħ/2mω) is 40.9 Å. The polaron is bound by 10.7 meV, and its mass is 0.13.", "Holes, at Γ: the conductivity mass is 1.7, and α uses ⟨√m⟩² = 1.3, over 2 bands. Summed over the polar modes, α is 1.80, and with a mean phonon of 19 meV the length √(ħ/2mω) is 12.5 Å. The polaron is bound by 35.3 meV, and its mass is 2.6. With the band's anisotropy, the coupling is taken to add to the polaron's mass as α = 2.24 would in a round band. The bands' mixing, which is left out, would make the polaron heavier. By direction and band, the masses run from about 0.13 to 4.3 or more, so one mass stands for them only roughly.", "With so narrow a calculated gap, ε∞ and a light band's mass can be far off, and the polarons' values with them."]}, "run_times": {"this_property": ["r²SCAN+rVV10 finite-difference Γ-point phonons with their ground state (8 atoms, 144 k-points): 21 s on 16 vCPUs (AMD EPYC).", "r²SCAN DFPT permittivity and Born charges with their ground state (8 atoms, 144 k-points, 405-point k-mesh for the density and further k-points of its own for the field's response): 28 s on 16 vCPUs (AMD EPYC).", "r²SCAN+rVV10 single point with band energies (8 atoms, 144 k-points, bands at 42 k-points): 13 s on 4 vCPUs (AMD EPYC).", "Together these used 14 vCPU-minutes."]}}